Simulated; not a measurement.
{"formula": "Cu2CdGeTe4", "space_group": "I-42m", "property": "shifts of the vibrations at Γ with pressure", "method": {"name": "harmonic modes at Γ, from force constants by displacements in r²SCAN+rVV10, in cells with 1% less and more volume, with the shape and atoms relaxed", "program": "The DFT code, with our own scripts for the modes and their slopes", "known_error": "In our tests on 14 insulators without moments, half of 62 measured slopes, all under 10 cm⁻¹ per GPa, were met within 0.4, and nine in ten within 1.1."}, "notes": ["A Grüneisen parameter is −d ln ν/d ln V, and a slope is that times the frequency over the bulk modulus, both at zero pressure and 0 K.", "Under 50 cm⁻¹ neither a Grüneisen parameter nor a slope counts as a value, since a small error in the forces can change them much.", "In our tests, two codes' Grüneisen parameters differed by up to 0.15 for lines above 170 cm⁻¹, and mostly by up to 0.4 for those from 90 to 150, and none under 90 was compared. For a line near 90 cm⁻¹ that pressure softens fast, they were −5.9 and −4.4.", "Polar modes are taken at their transverse frequencies.", "The values leave out spin–orbit coupling.", "The remaining notes are on the crystal's structure and ground state.", "r²SCAN+rVV10 puts Cu's and Ag's filled d levels too high, so such a compound's gap is typically 0.6 to 1.1 eV too narrow, and can close.", "With spin–orbit coupling a gap in r²SCAN+rVV10 is usually too narrow, so it needn't be nearer the real one than the gap without."], "structure": {"cell": {"a": 6.151, "c": 11.914}, "sites": [["Cu", "4d", 0, 0.5, 0.25], ["Cd", "2a", 0, 0, 0], ["Ge", "2b", 0, 0, 0.5], ["Te", "8i", 0.2359, 0.2359, 0.3623]], "relaxed_in": "r²SCAN+rVV10", "starting_structure": "a calculated one from the Materials Project"}, "values": {"highest_mode_slope_cm-1_per_GPa": 5.9, "highest_mode_gruneisen_parameter": 1.41, "least_gruneisen_parameter_of_modes_from_50_cm-1": -0.3, "modes": [{"frequency_cm-1": 41, "symmetry": "E", "allowed_in": "Raman and infrared", "gruneisen_parameter": null, "slope_cm-1_per_GPa": null, "kinetic_energy_and_motion": "Te 49%, Cd 28%, Cu 21%"}, {"frequency_cm-1": 64, "symmetry": "B1", "allowed_in": "Raman", "gruneisen_parameter": -0.2, "slope_cm-1_per_GPa": -0.2, "kinetic_energy_and_motion": "Cu 61%, Te 39%"}, {"frequency_cm-1": 65, "symmetry": "B2", "allowed_in": "Raman and infrared", "gruneisen_parameter": 0.1, "slope_cm-1_per_GPa": 0.2, "kinetic_energy_and_motion": "Cd 46%, Te 38%"}, {"frequency_cm-1": 74, "symmetry": "E", "allowed_in": "Raman and infrared", "gruneisen_parameter": -0.3, "slope_cm-1_per_GPa": -0.5, "kinetic_energy_and_motion": "Te 59%, Cu 19%, Ge 17%"}, {"frequency_cm-1": 130, "symmetry": "A1", "allowed_in": "Raman", "gruneisen_parameter": 1.4, "slope_cm-1_per_GPa": 3.2, "kinetic_energy_and_motion": "Te 100%"}, {"frequency_cm-1": 134, "symmetry": "E", "allowed_in": "Raman and infrared", "gruneisen_parameter": 1.9, "slope_cm-1_per_GPa": 4.6, "kinetic_energy_and_motion": "Cd 47%, Te 26%, Cu 25%"}, {"frequency_cm-1": 136, "symmetry": "A2", "allowed_in": "neither Raman nor infrared", "gruneisen_parameter": 1.8, "slope_cm-1_per_GPa": 4.4, "kinetic_energy_and_motion": "Te 100%"}, {"frequency_cm-1": 142, "symmetry": "B2", "allowed_in": "Raman and infrared", "gruneisen_parameter": 2.0, "slope_cm-1_per_GPa": 5.2, "kinetic_energy_and_motion": "Cu 79%; stretches Cu–Te"}, {"frequency_cm-1": 143, "symmetry": "A1", "allowed_in": "Raman", "gruneisen_parameter": 1.6, "slope_cm-1_per_GPa": 4.2, "kinetic_energy_and_motion": "Te 100%"}, {"frequency_cm-1": 161, "symmetry": "B2", "allowed_in": "Raman and infrared", "gruneisen_parameter": 1.7, "slope_cm-1_per_GPa": 4.9, "kinetic_energy_and_motion": "Te 61%, Cd 34%"}, {"frequency_cm-1": 163, "symmetry": "E", "allowed_in": "Raman and infrared", "gruneisen_parameter": 2.4, "slope_cm-1_per_GPa": 7.2, "kinetic_energy_and_motion": "Cu 59%, Te 34%; stretches Cu–Te"}, {"frequency_cm-1": 172, "symmetry": "B1", "allowed_in": "Raman", "gruneisen_parameter": 2.32, "slope_cm-1_per_GPa": 7.3, "kinetic_energy_and_motion": "Te 61%, Cu 39%; stretches Cu–Te"}, {"frequency_cm-1": 177, "symmetry": "E", "allowed_in": "Raman and infrared", "gruneisen_parameter": 2.57, "slope_cm-1_per_GPa": 8.4, "kinetic_energy_and_motion": "Cu 60%, Te 40%; stretches Cu–Te"}, {"frequency_cm-1": 209, "symmetry": "E", "allowed_in": "Raman and infrared", "gruneisen_parameter": 1.4, "slope_cm-1_per_GPa": 5.3, "kinetic_energy_and_motion": "Ge 70%, Te 30%; stretches Ge–Te"}, {"frequency_cm-1": 227, "symmetry": "B2", "allowed_in": "Raman and infrared", "gruneisen_parameter": 1.41, "slope_cm-1_per_GPa": 5.9, "kinetic_energy_and_motion": "Ge 74%, Te 25%; stretches Ge–Te"}], "bulk_modulus_GPa": 54, "percent_change_of_axes_for_1_percent_of_volume": {"a": 0.32, "c": 0.35}}, "ground_state": {"method": "r²SCAN+rVV10", "program": "dft", "energy_above_hull_meV_per_atom": 13, "magnetic_order": "none"}, "notes_on_the_results": {"notes": ["A separate calculation of its harmonic spectrum, by frozen waves, found no imaginary mode at its own wavevectors."]}, "run_times": {"this_property": ["r²SCAN+rVV10 relaxation in a fixed cell, 5 runs (8 atoms, 200 k-points): from 8 s (1 step) to 16 s (3 steps) on 16 vCPUs (AMD EPYC), summing to 61 s.", "r²SCAN+rVV10 finite-difference Γ-point phonons with their ground state, 4 runs (8 atoms): from 74 s (200 k-points) to 4.4 min (800 k-points) on 16 vCPUs (AMD EPYC), summing to 13 min.", "Together these used 3.7 vCPU-hours."]}}